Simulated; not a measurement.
{"formula": "PtAu2Bi4", "space_group": "Cmmm", "property": "Mössbauer parameters", "of": {"nucleus": "197Au"}, "method": {"name": "r²SCAN+rVV10", "program": "dft", "known_error": "Those of linear gold(I) were 11 to 38% too small, and those of square-planar gold(III) up to 1.9 mm/s off, most of all where the measured one is near zero."}, "notes": ["Spin–orbit coupling is left out, which can move the gradients at and beside Pt, Au and Bi. In our tests it moved some heavy elements' by next to nothing, and Bi's in Bi₂Se₃ by over half.", "Where the asymmetry is near 1, the signs and Vzz's axis say little."], "values": {"sites": {"Au": {"isomer_shift_mm_per_s": null, "quadrupole_splitting_mm_per_s": 1.92, "Vzz_1e21_V_per_m2": 16.2, "asymmetry": 0.88, "Vzz_axis": "along c"}}}, "structure": {"cell": {"a": 4.794, "b": 15.796, "c": 4.995}, "sites": [["Pt", "2a", 0, 0, 0], ["Au", "4j", 0, 0.2932, 0.5], ["Bi", "4i", 0, 0.394, 0], ["Bi", "4j", 0, 0.1053, 0.5]], "relaxed_in": "r²SCAN+rVV10", "starting_structure": "a calculated one from the Alexandria database"}, "ground_state": {"method": "r²SCAN+rVV10", "program": "dft", "energy_above_hull_meV_per_atom": 115, "magnetic_order": "none"}, "notes_on_the_results": {"notes": ["The parameters are for atoms at rest. Velocities are for the γ ray of 77.3 keV. The splitting has the sign of eQVzz, for the ground level's tabulated quadrupole moment Q of +547 mb (Stone, IAEA, INDC(NDS)-0833, 2021).", "At Au the isomer shift comes out as +2.11 mm/s.", "By Löwdin's projections in the DFT code, Au's d orbitals hold 9.68 electrons, and dxy + dx²−y² − (dxz + dyz)/2 − dz² is −0.06, with z along the axis of Vzz. These counts move charge from anions to cations, so they compare only between sites with like neighbours, and to about 0.03 electron. A positive imbalance makes Vzz more positive, but uneven p orbitals, which aren't counted, often outweigh it.", "The isomer shift is against a source in Pt, from the density at the nucleus by a straight line that is fitted to the measured shifts of 12 sites. It misses those by nearly a fifth of their range, so the shift isn't given as a value."]}, "run_times": {"this_property": ["r²SCAN+rVV10 single point with electric field gradients (7 atoms, 2,160 k-points): 88 s on 4 vCPUs (Intel Xeon).", "r²SCAN+rVV10 single point with electric field gradients on a coarser k-mesh as a check (7 atoms, 972 k-points): 71 s on 4 vCPUs (Intel Xeon).", "r²SCAN+rVV10 single point (7 atoms, 480 k-points): 22 s on 4 vCPUs (AMD EPYC).", "Together these used 12 vCPU-minutes."]}}